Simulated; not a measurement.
{"formula": "Hg3CdTe4", "space_group": "Pmn2_1", "property": "Seebeck coefficient against doping and temperature", "of": {"carriers": "holes"}, "method": {"name": "Boltzmann equation at a constant relaxation time, on HSE06's bands with spin–orbit coupling, as our own script fitted them to its levels and r²SCAN's", "program": "The DFT code and BoltzTraP2 26.3.1", "known_error": "In our tests on five undoped semimetals at 300 K, it had the wrong sign in two, and missed the measured coefficients by 8 to 79 μV/K, while it gave another, Fe₂VAl, a false gap of about 1 eV. In later tests with the DFT code on ScAs and WSi₂, whose bands overlap by over 1 eV, it had the right signs, and missed their small coefficients by up to 7 μV/K. In our tests on 16 doped crystals with gaps under 1 eV in r²SCAN, it missed 66 measured coefficients by 20 μV/K in the median, and nine in ten by under 70."}, "notes": ["BoltzTraP2 interpolated the bands from 100 k-points that symmetry leaves distinct, and misses further points near the edges by about 12 meV.", "The undoped values hang on the gap, and the coefficient above all on the assumption that electrons and holes have the same relaxation time. At 300 K they hold only for a perfect crystal, since a real one's defects can outnumber so few carriers.", "Each mass is that of one parabolic band with as many holes and the same conductivity or Seebeck coefficient. Those are of the holes alone, and count the undoped crystal's own among them.", "The values without an axis are for grains of all orientations side by side.", "While one sign of carrier conducts, the coefficient depends on how the relaxation time changes with energy, and not on its length. The second set of values has scattering in proportion to the density of states, which in doped crystals missed measurements by more, nearly always falling short, and sometimes had the wrong sign.", "The highest power factor is sought among the dopings of 10¹⁷ to 10²¹ per cm³ that give the coefficient the carriers' own sign, and leave the Fermi level within 0.5 eV of the gap.", "Doping only moves the Fermi level in the static crystal's bands, which is crude at 10²¹ per cm³. Phonon drag and polarons are left out, and whether the crystal can be so doped or so heated isn't calculated."], "caution": "Some of these results are doubtful; see the notes after them.", "structure": {"cell": {"a": 9.207, "b": 7.975, "c": 7.572}, "sites": [["Hg", "2a", 0, 0.1663, 0], ["Hg", "4b", 0.25, 0.3329, 0.4989], ["Cd", "2a", 0, 0.8333, 0.5008], ["Te", "2a", 0, 0.1663, 0.626], ["Te", "2a", 0, 0.8331, 0.1271], ["Te", "4b", 0.2499, 0.6665, 0.6253]], "relaxed_in": "r²SCAN+rVV10", "starting_structure": "a calculated one from the Alexandria database"}, "values": {"seebeck_coefficient_microvolt_per_K": null}, "ground_state": {"method": "r²SCAN+rVV10", "program": "dft", "energy_above_hull_meV_per_atom": 10, "magnetic_order": "none"}, "notes_on_the_results": {"notes": ["The interpolation misses further points near the edges by about 12 meV, which is more than our check allows. So the figures are only a guide, and aren't counted as this crystal's values.", "The bands are r²SCAN's, corrected by a fit to HSE06's own levels at 59 k-points. Near the edges the fit misses a point that is left out of it by about 22 meV, on average.", "The bands have a gap of 0.12 eV, against next to no gap or overlap in r²SCAN with spin–orbit coupling. A narrow gap or an overlap can change much with the method, and these results with it. HSE06 was made self-consistent on a thin k-mesh, which can widen a narrow gap by about 0.05 eV.", "Within 0.3 eV of their top, the valence bands have maxima at Γ (one valley) and at Γ (one valley, 0.07 eV lower).", "If the real crystal has a gap, even HSE06 may leave it too narrow or closed, since the structure was relaxed without one, which can move the bonds that set it.", "The undoped crystal's own electrons and holes change the coefficient by 10 μV/K or more up to 10¹⁸ per cm³ at 300 K, up to 10¹⁹ at 600 K and up to 10¹⁹ at 900 K, and the second set's often at heavier doping and lower temperature too. Those values, of which some even have their sign reversed, hang on the gap, and on giving electrons and holes the same relaxation time.", "The remaining notes are on the crystal's structure and ground state.", "Another structure of this formula, one from the Materials Project in space group P-43m, lies 6 meV per atom below the crystal.", "The ground state's bands, in r²SCAN+rVV10, touch or overlap only slightly, and that functional can close a real gap."]}, "run_times": {"this_property": ["r²SCAN single point (16 atoms, 3×3×3 k-mesh): 22 s on 4 vCPUs (AMD EPYC).", "r²SCAN single point (16 atoms, 160 k-points): 28 s on 16 vCPUs (AMD EPYC).", "r²SCAN single point with band energies, 2 runs (16 atoms, 96 k-points): 21 s (bands at 4 k-points) and 53 s (bands at 95 k-points) on 16 vCPUs (AMD EPYC).", "r²SCAN+SOC single point with band energies, 5 runs (16 atoms, 96 k-points): from 72 s (bands at 5 k-points) to 2.7 min (bands at 58 k-points) on 16 vCPUs (AMD EPYC), summing to 9.3 min.", "Gaussian-process model of a hybrid's correction to the bands, 5 runs: 1 to 2 s each on 4 vCPUs, summing to 9 s.", "HSE06+SOC single point with band energies, 9 runs (16 atoms, 8 k-points, bands at 6 k-points, light settings): 2.9 to 3.8 min each on 32 vCPUs (AMD EPYC), summing to 30 min.", "BoltzTraP2, band interpolation and Boltzmann transport (16 atoms, 14 bands, 100 irreducible k-points): 6 s on 4 vCPUs (AMD EPYC).", "BoltzTraP2, band interpolation and search for valleys (16 atoms, 14 bands, 100 irreducible k-points): 4 s on 4 vCPUs (AMD EPYC).", "Together these used 19 vCPU-hours."]}}